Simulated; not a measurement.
{"material": "TiAl on GaN(000-1)", "family": "contacts to nitride semiconductors", "design": {"semiconductor": "GaN", "face": "(000-1)", "contact": "TiAl"}, "name": "TiAl on GaN(000-1)", "semiconductor": "GaN", "semiconductor_face": "(000-1)", "contact": "TiAl", "contact_structure": "L1₀", "contact_space_group": "P4/mmm", "spin": "none, so any magnetic order is left out", "terminating_element": null, "segregated_element": null, "method": "Periodic cells of alternating semiconductor and contact, each with two interfaces and its own orientation of the contact, which takes the strain. The learned potential PET-MAD chose each cell's endings and arrangement. Our DFT code then relaxed all but the semiconductor's middle in r²SCAN (PAW, 480 eV). A barrier joins r²SCAN's Fermi level to the bulk's HSE06 band edges through the electrostatic potential in that middle, with spin–orbit coupling in the valence edge. It is the named face's, and the interface energy is the mean of that face's and the opposite one's. The interface energy is against the bulk semiconductor and the strained contact, whose strain energy is the learned potential's, at the chemical potentials given, which are in the middle of any range that is left free, and against the pure element for any added atoms. That with no reservoir has each cell at the potentials that favour it least, of those that the two crystals allow. A relaxation has settled once its forces are under 0.12 eV/Å and the next step promises under 0.03 eV, or once they are under 0.35 eV/Å and two steps have gained under 0.03 eV.", "check_against_measurements": {"summary": "This method failed its comparison with measurements on such contacts. Against published electron barriers of 13 contacts on GaN and AlN, it was 1.16 eV off (root mean square), though studies of n-type and p-type layers differ by more than that among themselves. Within one study, the difference between two contacts was 1.00 eV off, which is worse than the 0.42 eV of predicting none. AlGaN₂, BN, most compounds and interface energies are unchecked. That comparison came before the search was made to favour stoichiometric faces, and a rerun of most of its cases was still worse than predicting none. The calculated gaps of GaN and AlN are 3.15 and 5.61 eV, against a measured 3.43 (Liu et al., MRS Proceedings) and 6.02 (Physical Review B 82, 075208, 2010). So these values are this method's, and aren't known to be a real contact's.", "properties": {}}, "notes": ["on this polar face the barrier is rough, as the potential's slope in the semiconductor's middle is followed in a straight line to the face", "every interface is clean and at 0 K; the search lets the outer 3 to 4 Å of each crystal mix, which for a reactive metal can take up most or all of the contact, as that may be only 11 Å thick", "the search is short and can miss the lowest arrangement, and the barriers have no image lowering or band bending", "the k-mesh is shifted to leave out the zone's centre, so states at a band's very edge aren't sampled; a negative barrier means that the Fermi level lies in the band, and its size is rough", "VASP supplied the band edges' small steps from the k-mesh to the true extrema, and the spin–orbit shift", "in choosing the cells, any more or less N than a stoichiometric face has was priced at whichever end of the semiconductor's range of chemical potentials favours it least", "the search could add or remove outer atoms, so the element that meets the contact needn't be the one that usually ends this face"], "caution": "Some of these results are doubtful; see the notes after them.", "electron_barrier_eV": 0.36, "hole_barrier_eV": 2.79, "hse06_band_gap_eV": 3.15, "interface_energy_J_per_m2": -0.64, "interface_energy_with_no_reservoir_J_per_m2": 0.18, "values_are": "means over the cells", "cells_without_a_result": 0, "barrier_standard_error_eV": 0.19, "barrier_standard_error_is": "from the 0.27 eV by which such a contact's cells usually scatter", "chemical_potentials_against_the_elements_eV": {"Ga": -0.65, "N": -0.65, "Ti": -0.45, "Al": -0.45}, "cells": [{"contact_face": "(001)", "contact_strains_percent": [1.9, -6.3], "area_angstrom2": 52.8, "formula": "Al21Ga54N61Ti26", "electron_barrier_eV": 0.3, "hole_barrier_eV": 2.85, "interface_energy_J_per_m2": -0.93, "rough_electron_barrier_at_the_opposite_face_eV": 0.23, "k_mesh": [4, 4, 1], "largest_force_eV_per_angstrom": 0.093, "relaxation_settled": true, "thickest_mixed_layer_angstrom": 0.5, "contact_atoms": 47, "contact_atoms_over_3.6_angstrom_from_the_semiconductors": 23, "structure_from_the_learned_potential": {"lattice_angstrom": [[-3.188, 5.523, 0.0], [-6.377, -5.523, 0.0], [0.769, 1.076, 39.128]], "species": ["Al", "Al", "Al", "Al", "Al", "Al", "Al", "Ti", "Ti", "Ti", "Ti", "Ti", "Ti", "N", "N", "N", "N", "N", "N", "Ga", "Ga", "Ga", "Ga", "Ga", "Ga", "N", "N", "N", "N", "N", "N", "Ga", "Ga", "Ga", "Ga", "Ga", "Ga", "N", "N", "N", "N", "N", "N", "Ga", "Ga", "Ga", "Ga", "Ga", "Ga", "N", "N", "N", "N", "N", "N", "Ga", "Ga", "Ga", "Ga", "Ga", "Ga", "N", "N", "N", "N", "N", "N", "Ga", "Ga", "Ga", "Ga", "Ga", "Ga", "N", "N", "N", "N", "N", "N", "Ga", "Ga", "Ga", "Ga", "Ga", "Ga", "N", "N", "N", "N", "N", "N", "Ga", "Ga", "Ga", "Ga", "Ga", "Ga", "N", "N", "N", "N", "N", "N", "Ga", "Ga", "Ga", "Ga", "Ga", "Ga", "N", "N", "N", "N", "N", "N", "Ga", "Ga", "Ga", "Ga", "Ga", "Ga", "N", "N", "N", "N", "N", "N", "Ti", "Ti", "Ti", "Ti", "Ti", "Ti", "N", "Al", "Al", "Al", "Al", "Al", "Al", "Al", "Ti", "Ti", "Ti", "Ti", "Ti", "Ti", "Ti", "Al", "Al", "Al", "Al", "Al", "Al", "Al", "Ti", "Ti", "Ti", "Ti", "Ti", "Ti", "Ti"], "cartesian_positions_angstrom": [[-6.566, 0.915, -15.86], [-5.209, 3.245, -15.85], [-0.668, 0.046, -15.845], [-5.707, -3.14, -15.838], [-7.916, -1.45, -15.826], [-4.35, -0.775, -15.799], [-2.941, 1.646, -15.784], [-3.217, 3.671, -13.523], [-4.784, 0.952, -13.503], [-8.003, 0.89, -13.428], [-6.37, -1.811, -13.402], [-3.212, -1.848, -13.34], [-1.604, 0.933, -13.331], [-7.967, -2.736, -12.644], [-6.368, 0.022, -12.646], [-4.784, 2.758, -12.636], [-3.197, -0.001, -12.628], [-3.196, 5.486, -12.631], [-4.795, -2.796, -12.622], [-6.371, 0.003, -10.668], [-4.775, 2.755, -10.664], [-7.972, -2.755, -10.662], [-3.184, 5.508, -10.658], [-4.785, -2.774, -10.646], [-3.193, -0.001, -10.647], [-1.591, 0.919, -10.066], [-3.186, -1.848, -10.06], [-6.376, -1.84, -10.061], [-7.97, 0.908, -10.054], [-4.783, 0.918, -10.053], [-3.188, 3.673, -10.051], [-1.592, 0.918, -8.08], [-3.187, -1.845, -8.077], [-6.376, -1.842, -8.079], [-4.783, 0.917, -8.076], [-7.97, 0.914, -8.076], [-3.188, 3.676, -8.075], [-3.187, -0.004, -7.472], [-4.783, -2.766, -7.471], [-7.97, -2.765, -7.47], [-0.001, -0.004, -7.47], [-4.783, 2.757, -7.467], [-6.376, -0.004, -7.466], [-6.376, -0.001, -5.496], [-4.782, 2.76, -5.497], [-4.782, -2.762, -5.499], [-3.187, -0.001, -5.499], [-7.97, -2.762, -5.498], [0.0, -0.001, -5.498], [-7.971, 0.919, -4.88], [-3.189, -1.842, -4.88], [-6.377, -1.843, -4.879], [-4.782, 0.919, -4.88], [-3.188, 3.68, -4.879], [-1.594, 0.919, -4.88], [-7.971, 0.92, -2.917], [-3.188, -1.841, -2.917], [-6.377, -1.841, -2.917], [-4.783, 0.92, -2.917], [-3.188, 3.682, -2.917], [-1.594, 0.92, -2.917], [-6.377, 0.0, -2.277], [-4.783, 2.761, -2.277], [-4.783, -2.761, -2.277], [-3.188, 0.0, -2.277], [-7.971, -2.761, -2.277], [0.0, 0.0, -2.277], [-6.377, 0.0, -0.32], [-4.783, 2.761, -0.32], [-4.783, -2.761, -0.32], [-3.188, 0.0, -0.32], [-7.971, -2.761, -0.32], [0.0, 0.0, -0.32], [-7.971, 0.92, 0.32], [-3.188, -1.841, 0.32], [-6.377, -1.841, 0.32], [-4.783, 0.92, 0.32], [-3.188, 3.682, 0.32], [-1.594, 0.92, 0.32], [-7.971, 0.92, 2.277], [-3.188, -1.841, 2.277], [-6.377, -1.841, 2.277], [-4.783, 0.92, 2.277], [-3.188, 3.682, 2.277], [-1.594, 0.92, 2.277], [-6.377, 0.0, 2.917], [-4.783, 2.761, 2.917], [-4.783, -2.761, 2.917], [-3.188, 0.0, 2.917], [-7.971, -2.761, 2.917], [0.0, 0.0, 2.917], [-6.376, 0.004, 4.859], [-4.78, 2.764, 4.856], [-4.782, -2.759, 4.857], [-3.188, 0.003, 4.858], [-7.972, -2.757, 4.857], [0.001, 0.003, 4.857], [-7.972, 0.923, 5.517], [-3.186, -1.84, 5.514], [-6.378, -1.839, 5.513], [-4.782, 0.924, 5.517], [-3.189, 3.685, 5.52], [-1.594, 0.924, 5.514], [-6.379, -1.838, 7.443], [-3.179, -1.84, 7.444], [-1.594, 0.928, 7.443], [-4.78, 0.926, 7.449], [-7.974, 0.927, 7.45], [-3.194, 3.687, 7.454], [-6.379, 0.002, 8.098], [-3.183, 0.0, 8.1], [-4.78, -2.75, 8.104], [-1.598, 2.766, 8.114], [-0.006, 0.008, 8.118], [-4.781, 2.761, 8.129], [-6.383, -0.009, 10.013], [-3.176, -0.007, 10.018], [-4.766, -2.729, 10.023], [-1.612, 2.765, 10.037], [-6.39, -5.498, 10.041], [-4.776, 2.749, 10.064], [-7.964, 0.942, 10.639], [-6.38, -1.848, 10.664], [-4.771, 0.891, 10.659], [-1.612, 0.935, 10.696], [-3.193, 3.695, 10.695], [-3.172, -1.829, 10.702], [-7.906, 1.053, 12.58], [-4.896, 0.553, 12.596], [-6.5, -1.961, 12.609], [-2.995, 4.004, 12.62], [-1.633, 0.89, 12.661], [-3.138, -1.751, 12.69], [-6.146, 1.89, 13.065], [-6.276, -4.362, 14.867], [-2.113, 2.694, 14.875], [-7.252, -0.474, 14.883], [-4.937, -1.94, 14.907], [-4.471, 4.336, 14.909], [-3.456, 0.353, 14.905], [-5.854, 1.931, 14.961], [-3.985, 2.331, 16.976], [-1.698, 0.771, 16.976], [-9.018, -0.854, 17.002], [-5.357, -0.009, 16.967], [-3.09, -1.63, 16.948], [-6.715, -2.374, 17.01], [-7.666, 1.509, 16.973], [-4.452, 4.299, 19.085], [-2.183, 2.723, 19.09], [-6.27, -4.38, 19.086], [-5.813, 1.935, 19.078], [-3.541, 0.357, 19.075], [-7.185, -0.43, 19.09], [-4.898, -2.009, 19.076], [-3.992, 2.316, 21.212], [-1.725, 0.748, 21.171], [-8.994, -0.819, 21.217], [-5.368, -0.064, 21.181], [-3.074, -1.596, 21.172], [-6.742, -2.43, 21.17], [-7.621, 1.561, 21.183]]}, "structure_relaxed_in_r2scan": {"lattice_angstrom": [[-3.188, 5.523, 0.0], [-6.377, -5.523, 0.0], [0.734, 1.054, 38.972]], "species": ["Al", "Al", "Al", "Al", "Al", "Al", "Al", "Ti", "Ti", "Ti", "Ti", "Ti", "Ti", "N", "N", "N", "N", "N", "N", "Ga", "Ga", "Ga", "Ga", "Ga", "Ga", "N", "N", "N", "N", "N", "N", "Ga", "Ga", "Ga", "Ga", "Ga", "Ga", "N", "N", "N", "N", "N", "N", "Ga", "Ga", "Ga", "Ga", "Ga", "Ga", "N", "N", "N", "N", "N", "N", "Ga", "Ga", "Ga", "Ga", "Ga", "Ga", "N", "N", "N", "N", "N", "N", "Ga", "Ga", "Ga", "Ga", "Ga", "Ga", "N", "N", "N", "N", "N", "N", "Ga", "Ga", "Ga", "Ga", "Ga", "Ga", "N", "N", "N", "N", "N", "N", "Ga", "Ga", "Ga", "Ga", "Ga", "Ga", "N", "N", "N", "N", "N", "N", "Ga", "Ga", "Ga", "Ga", "Ga", "Ga", "N", "N", "N", "N", "N", "N", "Ga", "Ga", "Ga", "Ga", "Ga", "Ga", "N", "N", "N", "N", "N", "N", "Ti", "Ti", "Ti", "Ti", "Ti", "Ti", "N", "Al", "Al", "Al", "Al", "Al", "Al", "Al", "Ti", "Ti", "Ti", "Ti", "Ti", "Ti", "Ti", "Al", "Al", "Al", "Al", "Al", "Al", "Al", "Ti", "Ti", "Ti", "Ti", "Ti", "Ti", "Ti"], "cartesian_positions_angstrom": [[-6.532, 0.938, -15.825], [-5.168, 3.256, -15.805], [-0.634, 0.082, -15.807], [-5.68, -3.094, -15.826], [-7.89, -1.418, -15.793], [-4.31, -0.742, -15.779], [-2.904, 1.68, -15.757], [-3.188, 3.71, -13.57], [-4.757, 1.013, -13.551], [-7.981, 0.894, -13.476], [-6.344, -1.761, -13.424], [-3.192, -1.837, -13.36], [-1.58, 0.956, -13.331], [-7.946, -2.716, -12.659], [-6.358, 0.048, -12.648], [-4.765, 2.776, -12.635], [-3.19, 0.008, -12.65], [-3.187, 5.494, -12.627], [-4.793, -2.797, -12.646], [-6.376, 0.008, -10.698], [-4.776, 2.756, -10.692], [-7.975, -2.75, -10.699], [-3.187, 5.509, -10.684], [-4.791, -2.776, -10.686], [-3.2, -0.001, -10.688], [-1.598, 0.922, -10.066], [-3.193, -1.847, -10.061], [-6.378, -1.838, -10.06], [-7.974, 0.913, -10.048], [-4.785, 0.919, -10.05], [-3.189, 3.675, -10.045], [-1.595, 0.921, -8.102], [-3.19, -1.843, -8.1], [-6.377, -1.84, -8.1], [-4.784, 0.919, -8.095], [-7.972, 0.918, -8.093], [-3.189, 3.679, -8.092], [-3.188, -0.001, -7.466], [-4.784, -2.762, -7.464], [-7.97, -2.762, -7.463], [-0.003, -0.001, -7.464], [-4.785, 2.76, -7.462], [-6.377, -0.002, -7.461], [-6.378, -0.002, -5.506], [-4.785, 2.76, -5.506], [-4.785, -2.762, -5.508], [-3.19, -0.002, -5.508], [-7.972, -2.763, -5.507], [-0.003, -0.001, -5.507], [-7.973, 0.919, -4.873], [-3.19, -1.842, -4.873], [-6.378, -1.843, -4.872], [-4.784, 0.919, -4.873], [-3.19, 3.68, -4.873], [-1.596, 0.919, -4.873], [-7.971, 0.92, -2.917], [-3.188, -1.841, -2.917], [-6.377, -1.841, -2.917], [-4.783, 0.92, -2.917], [-3.188, 3.682, -2.917], [-1.594, 0.92, -2.917], [-6.377, 0.0, -2.277], [-4.783, 2.761, -2.277], [-4.783, -2.761, -2.277], [-3.188, 0.0, -2.277], [-7.971, -2.761, -2.277], [0.0, 0.0, -2.277], [-6.377, 0.0, -0.32], [-4.783, 2.761, -0.32], [-4.783, -2.761, -0.32], [-3.188, 0.0, -0.32], [-7.971, -2.761, -0.32], [0.0, 0.0, -0.32], [-7.971, 0.92, 0.32], [-3.188, -1.841, 0.32], [-6.377, -1.841, 0.32], [-4.783, 0.92, 0.32], [-3.188, 3.682, 0.32], [-1.594, 0.92, 0.32], [-7.971, 0.92, 2.277], [-3.188, -1.841, 2.277], [-6.377, -1.841, 2.277], [-4.783, 0.92, 2.277], [-3.188, 3.682, 2.277], [-1.594, 0.92, 2.277], [-6.377, 0.0, 2.917], [-4.783, 2.761, 2.917], [-4.783, -2.761, 2.917], [-3.188, 0.0, 2.917], [-7.971, -2.761, 2.917], [0.0, 0.0, 2.917], [-6.38, 0.001, 4.87], [-4.784, 2.761, 4.867], [-4.785, -2.761, 4.87], [-3.19, -0.0, 4.87], [-7.976, -2.76, 4.869], [-0.004, 0.001, 4.869], [-7.976, 0.921, 5.511], [-3.188, -1.842, 5.509], [-6.381, -1.842, 5.508], [-4.784, 0.922, 5.51], [-3.194, 3.683, 5.514], [-1.597, 0.923, 5.509], [-6.383, -1.84, 7.458], [-3.18, -1.844, 7.46], [-1.598, 0.926, 7.459], [-4.782, 0.925, 7.461], [-7.978, 0.924, 7.463], [-3.201, 3.685, 7.467], [-6.38, 0.002, 8.084], [-3.187, -0.002, 8.091], [-4.782, -2.752, 8.092], [-1.605, 2.767, 8.104], [-0.009, 0.005, 8.106], [-4.782, 2.757, 8.128], [-6.384, -0.009, 10.027], [-3.189, -0.013, 10.039], [-4.768, -2.728, 10.041], [-1.634, 2.77, 10.057], [-6.394, -5.498, 10.064], [-4.777, 2.736, 10.102], [-7.966, 0.944, 10.614], [-6.392, -1.852, 10.634], [-4.777, 0.876, 10.679], [-1.625, 0.936, 10.669], [-3.206, 3.701, 10.723], [-3.173, -1.831, 10.695], [-7.879, 1.095, 12.561], [-4.98, 0.436, 12.627], [-6.471, -2.002, 12.583], [-2.958, 4.149, 12.651], [-1.574, 0.877, 12.633], [-3.182, -1.784, 12.704], [-6.047, 1.914, 13.079], [-6.26, -4.367, 14.824], [-2.147, 2.692, 14.826], [-7.257, -0.472, 14.833], [-4.951, -1.92, 14.887], [-4.441, 4.331, 14.904], [-3.448, 0.324, 14.885], [-5.821, 1.933, 14.957], [-3.98, 2.328, 16.99], [-1.686, 0.774, 16.933], [-9.014, -0.864, 17.001], [-5.354, 0.005, 16.93], [-3.08, -1.639, 16.884], [-6.713, -2.359, 16.984], [-7.683, 1.503, 16.928], [-4.451, 4.301, 19.018], [-2.18, 2.72, 19.02], [-6.264, -4.375, 19.016], [-5.818, 1.94, 19.014], [-3.537, 0.355, 18.997], [-7.186, -0.427, 19.018], [-4.888, -2.005, 19.002], [-3.987, 2.304, 21.121], [-1.716, 0.758, 21.037], [-8.997, -0.818, 21.132], [-5.378, -0.065, 21.072], [-3.066, -1.584, 21.06], [-6.749, -2.418, 21.04], [-7.621, 1.572, 21.091]]}}, {"contact_face": "(001)", "contact_strains_percent": [-0.7, -1.8], "area_angstrom2": 61.6, "formula": "Al32Ga56N63Ti32", "electron_barrier_eV": 0.41, "hole_barrier_eV": 2.74, "interface_energy_J_per_m2": -0.35, "rough_electron_barrier_at_the_opposite_face_eV": -0.44, "k_mesh": [6, 2, 1], "largest_force_eV_per_angstrom": 0.064, "relaxation_settled": true, "thickest_mixed_layer_angstrom": 0.8, "contact_atoms": 64, "contact_atoms_over_3.6_angstrom_from_the_semiconductors": 41, "structure_from_the_learned_potential": {"lattice_angstrom": [[4.783, 2.761, 0.0], [-7.971, 8.284, 0.0], [-1.17, -2.481, 38.409]], "species": ["Al", "Al", "Al", "Al", "Al", "Al", "Al", "Al", "Ti", "Ti", "Ti", "Ti", "Ti", "Ti", "Ti", "N", "N", "N", "N", "N", "N", "N", "Ti", "Ga", "Ga", "Ga", "Ga", "N", "N", "N", "N", "N", "N", "N", "Ga", "Ga", "Ga", "Ga", "Ga", "Ga", "Ga", "Ga", "Ga", "Ga", "N", "N", "N", "N", "N", "N", "N", "Ga", "Ga", "Ga", "Ga", "Ga", "Ga", "Ga", "N", "N", "N", "N", "N", "N", "N", "Ga", "Ga", "Ga", "Ga", "Ga", "Ga", "Ga", "N", "N", "N", "N", "N", "N", "N", "Ga", "Ga", "Ga", "Ga", "Ga", "Ga", "Ga", "N", "N", "N", "N", "N", "N", "N", "Ga", "Ga", "Ga", "Ga", "Ga", "Ga", "Ga", "N", "N", "N", "N", "N", "N", "N", "Ga", "Ga", "Ga", "Ga", "Ga", "Ga", "Ga", "N", "N", "N", "N", "N", "N", "N", "Ga", "Ga", "Ga", "Ga", "Ga", "Ga", "Ga", "N", "N", "N", "N", "N", "N", "N", "Al", "Al", "Al", "Al", "Al", "Al", "Al", "Al", "Ti", "Ti", "Ti", "Ti", "Ti", "Ti", "Ti", "Ti", "Al", "Al", "Al", "Al", "Al", "Al", "Al", "Al", "Ti", "Ti", "Ti", "Ti", "Ti", "Ti", "Ti", "Ti", "Al", "Al", "Al", "Al", "Al", "Al", "Al", "Al", "Ti", "Ti", "Ti", "Ti", "Ti", "Ti", "Ti", "Ti"], "cartesian_positions_angstrom": [[-6.8, 8.939, -13.397], [-4.445, 10.306, -13.36], [-0.275, 2.984, -13.363], [-5.504, 6.524, -13.366], [0.658, 6.909, -13.348], [-1.643, 5.373, -13.346], [2.058, 4.502, -13.318], [-3.03, 7.796, -13.318], [1.56, 2.732, -11.179], [-4.818, 8.259, -11.18], [0.081, 0.043, -10.992], [-3.193, 5.566, -10.925], [0.043, 5.486, -10.921], [-1.585, 2.698, -10.828], [-1.637, 8.311, -10.828], [1.594, 0.913, -10.034], [-3.194, 9.2, -10.004], [3.185, 3.672, -10.0], [-4.778, 6.457, -10.121], [0.02, 3.669, -10.119], [-1.555, 6.427, -10.103], [-3.178, 3.716, -10.102], [3.165, 1.821, -9.315], [-4.741, 6.45, -8.181], [0.031, 3.708, -8.18], [-1.536, 6.399, -8.144], [-3.194, 3.748, -8.144], [1.589, 2.72, -7.524], [-4.818, 8.293, -7.524], [-1.477, 8.225, -7.441], [-1.583, 2.886, -7.44], [0.054, 5.517, -7.495], [-3.162, 5.566, -7.496], [4.628, 2.67, -7.465], [1.385, 0.795, -8.013], [-3.048, 9.032, -7.973], [3.113, 3.884, -7.975], [-4.794, 8.276, -5.506], [-3.176, 5.536, -5.517], [-1.553, 8.26, -5.464], [-1.593, 2.806, -5.464], [0.02, 5.525, -5.518], [-0.041, -0.025, -5.453], [1.583, 2.753, -5.506], [-6.396, 9.191, -4.916], [-4.768, 6.451, -4.89], [-3.184, 9.177, -4.903], [-3.192, 3.701, -4.887], [-1.578, 6.427, -4.886], [3.168, 3.696, -4.903], [0.016, 3.688, -4.89], [-6.377, 9.204, -2.917], [-4.783, 6.443, -2.917], [-3.188, 9.204, -2.917], [-3.188, 3.682, -2.917], [-1.594, 6.443, -2.917], [3.188, 3.682, -2.917], [0.0, 3.682, -2.917], [-4.783, 8.284, -2.277], [-3.188, 5.522, -2.277], [-1.594, 8.284, -2.277], [-1.594, 2.761, -2.277], [0.0, 5.522, -2.277], [0.0, 0.0, -2.277], [1.594, 2.761, -2.277], [-4.783, 8.284, -0.32], [-3.188, 5.522, -0.32], [-1.594, 8.284, -0.32], [-1.594, 2.761, -0.32], [0.0, 5.522, -0.32], [0.0, 0.0, -0.32], [1.594, 2.761, -0.32], [-6.377, 9.204, 0.32], [-4.783, 6.443, 0.32], [-3.188, 9.204, 0.32], [-3.188, 3.682, 0.32], [-1.594, 6.443, 0.32], [3.188, 3.682, 0.32], [0.0, 3.682, 0.32], [-6.377, 9.204, 2.277], [-4.783, 6.443, 2.277], [-3.188, 9.204, 2.277], [-3.188, 3.682, 2.277], [-1.594, 6.443, 2.277], [3.188, 3.682, 2.277], [0.0, 3.682, 2.277], [-4.783, 8.284, 2.917], [-3.188, 5.522, 2.917], [-1.594, 8.284, 2.917], [-1.594, 2.761, 2.917], [0.0, 5.522, 2.917], [0.0, 0.0, 2.917], [1.594, 2.761, 2.917], [-4.781, 8.287, 4.862], [-3.188, 5.528, 4.86], [-1.595, 8.289, 4.864], [-1.592, 2.762, 4.861], [0.0, 5.527, 4.86], [0.002, 0.0, 4.864], [1.597, 2.762, 4.861], [-6.374, 9.204, 5.52], [-4.783, 6.448, 5.519], [-3.191, 9.205, 5.524], [-3.187, 3.686, 5.505], [-1.596, 6.448, 5.511], [3.19, 3.68, 5.512], [0.003, 3.683, 5.506], [0.0, 3.687, 7.441], [-3.186, 3.683, 7.44], [3.194, 3.677, 7.45], [-1.598, 6.454, 7.447], [-6.378, 9.205, 7.457], [-4.785, 6.447, 7.456], [-3.189, 9.208, 7.465], [-1.59, 2.758, 8.084], [-0.003, 5.532, 8.084], [1.59, 2.761, 8.114], [-3.192, 5.524, 8.108], [-7.964, 8.286, 8.117], [-1.592, 8.294, 8.114], [-4.79, 8.283, 8.147], [-1.571, 2.752, 10.011], [-0.002, 5.556, 10.01], [1.594, 2.798, 10.04], [-3.161, 5.511, 10.035], [-7.953, 8.29, 10.053], [-1.584, 8.303, 10.049], [-4.76, 8.299, 10.077], [3.203, 3.671, 10.687], [-1.603, 6.468, 10.685], [-0.026, 3.722, 10.699], [-3.17, 3.647, 10.694], [-3.176, 9.216, 10.715], [1.57, 0.933, 10.849], [-4.783, 6.418, 10.832], [-0.328, 4.138, 12.59], [-2.975, 3.199, 12.59], [3.255, 3.46, 12.609], [-1.768, 6.637, 12.605], [-3.236, 9.192, 12.642], [1.038, 1.759, 12.673], [-4.358, 5.58, 12.664], [-5.649, 7.816, 12.749], [1.452, 3.846, 14.607], [0.045, 6.255, 14.607], [-0.954, 2.46, 14.61], [-2.335, 4.882, 14.606], [-5.11, 9.72, 14.651], [-3.718, 7.306, 14.648], [-7.54, 8.321, 14.658], [-1.361, 8.666, 14.654], [-0.444, 4.353, 16.709], [-1.834, 6.762, 16.723], [-3.237, 9.193, 16.737], [3.329, 3.341, 16.725], [-2.845, 2.988, 16.71], [-4.232, 5.394, 16.719], [-5.627, 7.813, 16.731], [0.946, 1.949, 16.72], [0.051, 6.255, 18.801], [-1.341, 8.673, 18.798], [-7.522, 8.333, 18.798], [-0.948, 2.464, 18.801], [-2.34, 4.874, 18.8], [-3.732, 7.292, 18.802], [-5.131, 9.714, 18.802], [1.442, 3.844, 18.8], [-0.452, 4.36, 20.878], [-1.838, 6.779, 20.876], [-3.227, 9.199, 20.877], [3.342, 3.327, 20.876], [-2.842, 2.976, 20.877], [-4.236, 5.392, 20.875], [-5.631, 7.811, 20.876], [0.942, 1.945, 20.875], [0.067, 6.222, 22.965], [-1.321, 8.662, 22.982], [-7.523, 8.356, 22.981], [-0.97, 2.493, 22.964], [-2.368, 4.905, 22.962], [-3.739, 7.305, 22.935], [-5.122, 9.699, 22.936], [1.456, 3.804, 22.963]]}, "structure_relaxed_in_r2scan": {"lattice_angstrom": [[4.783, 2.761, 0.0], [-7.971, 8.284, 0.0], [-1.171, -2.495, 38.263]], "species": ["Al", "Al", "Al", "Al", "Al", "Al", "Al", "Al", "Ti", "Ti", "Ti", "Ti", "Ti", "Ti", "Ti", "N", "N", "N", "N", "N", "N", "N", "Ti", "Ga", "Ga", "Ga", "Ga", "N", "N", "N", "N", "N", "N", "N", "Ga", "Ga", "Ga", "Ga", "Ga", "Ga", "Ga", "Ga", "Ga", "Ga", "N", "N", "N", "N", "N", "N", "N", "Ga", "Ga", "Ga", "Ga", "Ga", "Ga", "Ga", "N", "N", "N", "N", "N", "N", "N", "Ga", "Ga", "Ga", "Ga", "Ga", "Ga", "Ga", "N", "N", "N", "N", "N", "N", "N", "Ga", "Ga", "Ga", "Ga", "Ga", "Ga", "Ga", "N", "N", "N", "N", "N", "N", "N", "Ga", "Ga", "Ga", "Ga", "Ga", "Ga", "Ga", "N", "N", "N", "N", "N", "N", "N", "Ga", "Ga", "Ga", "Ga", "Ga", "Ga", "Ga", "N", "N", "N", "N", "N", "N", "N", "Ga", "Ga", "Ga", "Ga", "Ga", "Ga", "Ga", "N", "N", "N", "N", "N", "N", "N", "Al", "Al", "Al", "Al", "Al", "Al", "Al", "Al", "Ti", "Ti", "Ti", "Ti", "Ti", "Ti", "Ti", "Ti", "Al", "Al", "Al", "Al", "Al", "Al", "Al", "Al", "Ti", "Ti", "Ti", "Ti", "Ti", "Ti", "Ti", "Ti", "Al", "Al", "Al", "Al", "Al", "Al", "Al", "Al", "Ti", "Ti", "Ti", "Ti", "Ti", "Ti", "Ti", "Ti"], "cartesian_positions_angstrom": [[-6.8, 8.952, -13.361], [-4.452, 10.311, -13.314], [-0.275, 3.014, -13.307], [-5.489, 6.524, -13.305], [0.66, 6.899, -13.31], [-1.661, 5.395, -13.308], [2.065, 4.502, -13.276], [-3.035, 7.819, -13.276], [1.57, 2.73, -11.177], [-4.819, 8.268, -11.172], [0.087, 0.043, -11.001], [-3.214, 5.56, -10.959], [0.027, 5.474, -10.96], [-1.587, 2.718, -10.859], [-1.62, 8.304, -10.859], [1.592, 0.916, -10.033], [-3.175, 9.185, -10.008], [3.184, 3.696, -10.01], [-4.772, 6.465, -10.106], [0.028, 3.672, -10.108], [-1.558, 6.411, -10.106], [-3.191, 3.723, -10.105], [3.175, 1.829, -9.307], [-4.742, 6.449, -8.191], [0.028, 3.71, -8.193], [-1.543, 6.396, -8.173], [-3.201, 3.746, -8.172], [1.585, 2.729, -7.5], [-4.814, 8.288, -7.5], [-1.481, 8.221, -7.429], [-1.59, 2.887, -7.43], [0.048, 5.522, -7.481], [-3.162, 5.561, -7.48], [4.637, 2.675, -7.448], [1.386, 0.798, -8.046], [-3.044, 9.028, -8.014], [3.11, 3.891, -8.016], [-4.794, 8.275, -5.524], [-3.177, 5.533, -5.529], [-1.558, 8.26, -5.48], [-1.595, 2.803, -5.481], [0.016, 5.525, -5.53], [-0.038, -0.023, -5.477], [1.582, 2.754, -5.524], [-6.395, 9.193, -4.895], [-4.77, 6.45, -4.872], [-3.186, 9.18, -4.883], [-3.193, 3.699, -4.869], [-1.58, 6.428, -4.869], [3.17, 3.694, -4.883], [0.013, 3.688, -4.872], [-6.377, 9.204, -2.917], [-4.783, 6.443, -2.917], [-3.188, 9.204, -2.917], [-3.188, 3.682, -2.917], [-1.594, 6.443, -2.917], [3.188, 3.682, -2.917], [0.0, 3.682, -2.917], [-4.783, 8.284, -2.277], [-3.188, 5.522, -2.277], [-1.594, 8.284, -2.277], [-1.594, 2.761, -2.277], [0.0, 5.522, -2.277], [0.0, 0.0, -2.277], [1.594, 2.761, -2.277], [-4.783, 8.284, -0.32], [-3.188, 5.522, -0.32], [-1.594, 8.284, -0.32], [-1.594, 2.761, -0.32], [0.0, 5.522, -0.32], [0.0, 0.0, -0.32], [1.594, 2.761, -0.32], [-6.377, 9.204, 0.32], [-4.783, 6.443, 0.32], [-3.188, 9.204, 0.32], [-3.188, 3.682, 0.32], [-1.594, 6.443, 0.32], [3.188, 3.682, 0.32], [0.0, 3.682, 0.32], [-6.377, 9.204, 2.277], [-4.783, 6.443, 2.277], [-3.188, 9.204, 2.277], [-3.188, 3.682, 2.277], [-1.594, 6.443, 2.277], [3.188, 3.682, 2.277], [0.0, 3.682, 2.277], [-4.783, 8.284, 2.917], [-3.188, 5.522, 2.917], [-1.594, 8.284, 2.917], [-1.594, 2.761, 2.917], [0.0, 5.522, 2.917], [0.0, 0.0, 2.917], [1.594, 2.761, 2.917], [-4.783, 8.285, 4.877], [-3.191, 5.527, 4.874], [-1.596, 8.29, 4.879], [-1.592, 2.761, 4.871], [-0.001, 5.526, 4.871], [0.003, -0.003, 4.879], [1.596, 2.759, 4.874], [-6.374, 9.203, 5.521], [-4.784, 6.448, 5.52], [-3.194, 9.203, 5.524], [-3.186, 3.684, 5.497], [-1.596, 6.448, 5.503], [3.191, 3.679, 5.504], [0.002, 3.684, 5.498], [-0.0, 3.691, 7.451], [-3.183, 3.681, 7.45], [3.196, 3.676, 7.458], [-1.598, 6.456, 7.457], [-6.375, 9.203, 7.484], [-4.785, 6.449, 7.484], [-3.197, 9.202, 7.489], [-1.586, 2.755, 8.072], [-0.003, 5.537, 8.071], [1.59, 2.771, 8.094], [-3.184, 5.518, 8.092], [-7.967, 8.283, 8.109], [-1.596, 8.293, 8.107], [-4.792, 8.281, 8.166], [-1.563, 2.74, 10.023], [-0.006, 5.567, 10.022], [1.586, 2.815, 10.044], [-3.149, 5.494, 10.041], [-7.959, 8.287, 10.071], [-1.59, 8.3, 10.069], [-4.778, 8.289, 10.143], [3.201, 3.663, 10.689], [-1.608, 6.471, 10.687], [-0.037, 3.744, 10.68], [-3.158, 3.626, 10.679], [-3.177, 9.216, 10.73], [1.546, 0.985, 10.791], [-4.753, 6.374, 10.785], [-0.312, 4.128, 12.58], [-2.97, 3.207, 12.58], [3.262, 3.459, 12.615], [-1.757, 6.635, 12.613], [-3.222, 9.195, 12.667], [1.06, 1.724, 12.655], [-4.366, 5.605, 12.65], [-5.634, 7.811, 12.931], [1.452, 3.842, 14.566], [0.049, 6.242, 14.563], [-0.96, 2.464, 14.562], [-2.336, 4.879, 14.562], [-5.106, 9.744, 14.642], [-3.691, 7.294, 14.639], [-7.561, 8.336, 14.641], [-1.356, 8.636, 14.64], [-0.448, 4.351, 16.697], [-1.827, 6.749, 16.717], [-3.234, 9.191, 16.726], [3.324, 3.348, 16.718], [-2.845, 2.982, 16.697], [-4.224, 5.381, 16.706], [-5.623, 7.814, 16.711], [0.939, 1.958, 16.707], [0.05, 6.249, 18.78], [-1.334, 8.676, 18.762], [-7.517, 8.335, 18.761], [-0.955, 2.464, 18.782], [-2.346, 4.87, 18.781], [-3.726, 7.29, 18.774], [-5.128, 9.715, 18.775], [1.438, 3.841, 18.779], [-0.456, 4.356, 20.831], [-1.836, 6.781, 20.825], [-3.219, 9.202, 20.823], [3.344, 3.326, 20.826], [-2.846, 2.972, 20.832], [-4.239, 5.392, 20.824], [-5.63, 7.81, 20.82], [0.943, 1.937, 20.824], [0.068, 6.206, 22.877], [-1.312, 8.652, 22.907], [-7.526, 8.365, 22.909], [-0.984, 2.5, 22.876], [-2.379, 4.921, 22.863], [-3.734, 7.31, 22.823], [-5.116, 9.7, 22.825], [1.459, 3.785, 22.862]]}}], "notes_on_the_results": {"notes": ["in cells 1 and 2 the two interfaces together hold much more N than the semiconductor's formula gives, as the search could add and remove atoms; a real contact with less N to draw on could have another barrier", "a negative interface energy may mean that the two crystals gain by reacting, or may come from where a free chemical potential was put in its range. The barrier is that of the arrangements found, and another search could give a different one", "the search could add or remove atoms at the chemical potentials given, as if from a reservoir, and the interface energy includes what that gained; had the two crystals been their only source, with pure elements left over, the same cells would give 0.18 J/m², or less if those elements reacted in turn"]}, "run_times": ["structure search with the learned potential PET-MAD, 6 runs (76 to 183 atoms): 325 to 1,154 s each on 16 vCPUs (AMD EPYC, Intel Xeon).", "r²SCAN relaxation in our DFT code, 2 runs (162 to 183 atoms): 257 to 352 s each on 16 vCPUs (AMD EPYC).", "r²SCAN single point in our DFT code (162 atoms): 927 s on 16 vCPUs (AMD EPYC).", "r²SCAN single point in our DFT code (183 atoms): 182 s on 16 vCPUs (AMD EPYC)."]}